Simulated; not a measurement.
{"formula": "YSc3Cu2", "space_group": "Pmc2_1", "property": "orbital make-up of the electronic states", "method": {"name": "r²SCAN, with Löwdin's projections of the states", "program": "our DFT code", "known_error": "In our tests on 61 crystals, our DFT code and VASP agreed within 0.05 eV on a centre and 1 point on a share nine times in ten, but another choice of orbitals often changes a share by 10 to 60% of itself, and typically moves a centre by 0.1 eV, or by 0.3 for an early metal's d and 0.7 for a metal's p."}, "notes": ["Our DFT code projects the states on free atoms' orbitals, made orthogonal by Löwdin's method, and our own script averages over energy, so counts and shares are approximate.", "A shell's centre is the mean energy of the middle 80% of its filled states, over all its element's atoms, and its marks are the means around their 10% and 90% points. Its count includes its share of the bonds, so a formally empty shell has one too.", "Energies are from the Fermi level, and states are counted down to −12 eV, or −17 for Y 4d and Sc 3d. A shell may have gaps between its marks, so its centre is a mean and needn't be a level. Weight in a distant band can pull a mark far out, and the centre too.", "Densities of states are of both spins, and are converged to about 5%, except beside narrow peaks and in dips. Those at the Fermi level are averaged over about 0.1 eV, so beside a steep edge they take in its tail.", "The rest of the states lies in shells that aren't named, such as most elements' outer s, or in no orbital, as between the atoms. Most metals' empty p shells aren't projected on, so their neighbours' counts and shares take in part of that weight.", "The d shells of Y and Sc are wide enough to take in part of the neighbours' states, so their weight in the filled states and at the Fermi level can be too high.", "The remaining notes are on the crystal's structure and ground state.", "r²SCAN can give a metal moments that are too large, or that the real one lacks, and can choose the wrong order."], "caution": "The crystal's structure or ground state is in some doubt; see the notes after the results.", "values": {"filled_shells": {"Y 4d": {"electrons_per_atom": 2.3, "centre_eV": -1.47, "lower_mark_eV": -3.7, "upper_mark_eV": -0.2}, "Sc 3d": {"electrons_per_atom": 1.8, "centre_eV": -1.24, "lower_mark_eV": -3.6, "upper_mark_eV": -0.2}, "Cu 3d": {"electrons_per_atom": 9.7, "centre_eV": -3.42, "lower_mark_eV": -3.7, "upper_mark_eV": -3.1}}, "states_at_the_fermi_level_per_eV_per_atom": 0.87, "mean_states_per_eV_per_atom_in_ranges_from_the_fermi_level": {"−1.5 to 0 eV": 0.78, "−0.3 to 0 eV": 1.02, "0 to 0.3 eV": 0.72, "0 to 1.5 eV": 1.17}, "shares_at_the_fermi_level_percent": {"Sc 3d": 56, "Y 4d": 19, "Cu 3d": 3, "the rest": 23}, "states_at_the_fermi_level_per_eV_per_atom_of_its_element": {"Y 4d": 1.0, "Sc 3d": 0.97, "Cu 3d": 0.07}}, "structure": {"cell": {"a": 3.48, "b": 9.02, "c": 8.187}, "sites": [["Y", "2a", 0, 0.0845, 0], ["Sc", "2a", 0, 0.3011, 0.3541], ["Sc", "2b", 0.5, 0.2156, 0.6713], ["Sc", "2b", 0.5, 0.4246, 0.026], ["Cu", "2a", 0, 0.42, 0.7407], ["Cu", "2b", 0.5, 0.089, 0.2903]], "relaxed_in": "r²SCAN", "starting_structure": "a calculated one from the Alexandria database"}, "ground_state": {"method": "r²SCAN", "program": "our DFT code", "energy_above_hull_meV_per_atom": 62, "magnetic_order": "ferromagnetic", "kind_of_order_is_decided_in_this_method": false}, "notes_on_the_results": {"notes": ["Within 1.5 eV of the Fermi level the density of states, per eV and atom and averaged over about 0.1 eV, is highest (1.74) at +1.35 eV. Within 1.5 eV of the Fermi level it is lowest (0.41) at −1.25 eV.", "The remaining notes are on the crystal's structure and ground state.", "The magnetic order is undecided, since the lowest states are too close to rank with confidence."]}, "run_times": {"this_property": ["Our DFT code, r²SCAN single point with density of states (12 atoms, 200 k-points, 1,216-point k-mesh for the density of states, spin-polarised): 4.7 min on 16 vCPUs (Intel Xeon)."]}}